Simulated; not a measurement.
{"conductor": "PtSi (MnP type)", "space_group": "Pnma (62)", "shape": "a free-standing (010) film", "atoms_in_the_bare_cut's_repeat": "Pt6Si6", "nominal_thickness_nm_at_r²SCAN's_lattice": 0.54, "series": ["The (010) films of PtSi (MnP type)"], "about": "The ballistic conductance counts the channels that are open along the current, with the atoms at rest. It's the most that this perfect periodic structure could pass, with ideal contacts, and isn't a resistivity: a real line conducts far less once it's longer than a mean free path, and roughness can scatter its surface's states most.", "method": "Plane-wave PAW DFT in VASP, in r²SCAN, PBEsol, RPBE and PBEsol+SOC, at 450 eV, with the datasets Si and Pt, about 15 Å of vacuum and no dipole correction. The structure is r²SCAN's, and in PBEsol and RPBE it's scaled evenly to that method's own bulk volume, without being relaxed again. PBEsol+SOC adds spin–orbit coupling to PBEsol's converged potential, without further self-consistency. The self-consistent run, which gives the work function, has a Gaussian smearing of 0.06 eV, and k-points that span 60 Å or more. In its fixed potential we took the bands and their slopes at 472 k-points in r²SCAN, on a mesh that is 3 times as fine near the Fermi level. Our own script then continued each level linearly across its cell of that mesh, found the chemical potential at 300 K, and averaged the number of open channels over the electrons' energies. The bulk's values are calculated likewise, along the same direction. The nominal thickness is that of a layer that holds the conductor's atoms at the bulk's mean volume for an atom. The excess energy is at 0 K, over as much of the bulk crystal as its atoms make. 1 fΩ m² is 10⁻¹⁵ Ω m², and one quantum is 77.5 µS.", "structure_found_by": "It's a flat cut through the crystal. It keeps r²SCAN's bulk lattice along its plane, in the shortest repeat. PBEsol relaxed all its atoms, both as cut and from a shaken start with no symmetry. The shaken one ended no lower, to within 5 meV, so r²SCAN then relaxed the other. Longer repeats and other packings weren't searched, so it needn't be the lowest form, and a real film might reconstruct or break up. r²SCAN's relaxation has 0.1 eV of smearing, and k-points that span 40 Å or more. With those it also tried a start with parallel moments and one with mixed signs. No moment of 0.1 μB stayed that lowers the cell by 3 meV, so the final runs start with no spin.", "tests": "Our sums gave free electrons' exact conductance within 1% in one, two and three dimensions, but they can miscount at a node or a small gap, usually upwards, unless the mesh there is very fine. Several metals' bulk conductances are within about 1% of those that a second code, our DFT code, gave by another method, and CoSi's and CuAl2's within 3%. A finer mesh moved most tested bulks' by at most about 1%. In seven films, of Cu, Ru, Mo, NiAl, MoP, CoSi and NbAs, a cutoff of 600 eV, 5 Å more vacuum, denser k-points or a finer mesh for the bands moved r²SCAN's conductance by at most 1.1%, its excess energy by 0.4% and its work function by 0.03 eV (0.7%). ", "lab_check": "The conductance hasn't been checked against measurements. The work functions missed our check, on 24 clean faces of ten elements, in films of 1.5 nm or more, against Derry, Kern and Worth's recommended values (as arXiv:1902.07811 quotes them). On average r²SCAN's were 0.28 eV (5.9%) off, PBEsol's 0.20 eV (4.2%) and RPBE's 0.41 eV (8.7%), mostly too low, where our mark was 5%. Their changes between faces were 38 to 43% off, against a mark of 35%, though about 89% had the right sign.", "results": {"r²SCAN": {"ballistic_conductance_along": {"[100]": {"in_quanta_of_2e2_over_h_per_nm_of_width": 3.75, "per_area_of_the_cross_section_per_fOhm_m2": 0.536, "the_bulk's_per_fOhm_m2": 0.456, "over_the_bulk's": 1.18, "quanta_with_the_chemical_potential_shifted_by_eV": {"-0.2": 4.8, "-0.1": 4.09, "+0.1": 3.58, "+0.2": 3.67}, "conductivity_over_the_bulk's_if_all_states_had_one_lifetime": 0.771}, "[001]": {"in_quanta_of_2e2_over_h_per_nm_of_width": 3.09, "per_area_of_the_cross_section_per_fOhm_m2": 0.442, "the_bulk's_per_fOhm_m2": 0.391, "over_the_bulk's": 1.13, "quanta_with_the_chemical_potential_shifted_by_eV": {"-0.2": 3.33, "-0.1": 3.34, "+0.1": 2.99, "+0.2": 3.05}, "conductivity_over_the_bulk's_if_all_states_had_one_lifetime": 0.71}}, "density_of_states_at_the_chemical_potential_per_eV_and_atom_of_the_conductor": 0.325, "the_bulk's_density_of_states": 0.222, "work_function_eV": 4.91, "excess_energy_eV_per_atom": 0.542, "excess_energy_per_nominal_surface_J_m2": 1.56}, "PBEsol": {"lengths_scaled_by": 0.9954, "ballistic_conductance_along": {"[100]": {"in_quanta_of_2e2_over_h_per_nm_of_width": 3.66, "per_area_of_the_cross_section_per_fOhm_m2": 0.525, "the_bulk's_per_fOhm_m2": 0.45, "over_the_bulk's": 1.17, "quanta_with_the_chemical_potential_shifted_by_eV": {"-0.2": 4.72, "-0.1": 3.98, "+0.1": 3.52, "+0.2": 3.7}, "conductivity_over_the_bulk's_if_all_states_had_one_lifetime": 0.767}, "[001]": {"in_quanta_of_2e2_over_h_per_nm_of_width": 3.14, "per_area_of_the_cross_section_per_fOhm_m2": 0.452, "the_bulk's_per_fOhm_m2": 0.398, "over_the_bulk's": 1.13, "quanta_with_the_chemical_potential_shifted_by_eV": {"-0.2": 3.36, "-0.1": 3.35, "+0.1": 3.01, "+0.2": 3.13}, "conductivity_over_the_bulk's_if_all_states_had_one_lifetime": 0.72}}, "density_of_states_at_the_chemical_potential_per_eV_and_atom_of_the_conductor": 0.342, "the_bulk's_density_of_states": 0.233, "work_function_eV": 4.89, "excess_energy_eV_per_atom": 0.583, "excess_energy_per_nominal_surface_J_m2": 1.69}, "RPBE": {"lengths_scaled_by": 1.0107, "ballistic_conductance_along": {"[100]": {"in_quanta_of_2e2_over_h_per_nm_of_width": 3.65, "per_area_of_the_cross_section_per_fOhm_m2": 0.516, "the_bulk's_per_fOhm_m2": 0.434, "over_the_bulk's": 1.19, "quanta_with_the_chemical_potential_shifted_by_eV": {"-0.2": 5.02, "-0.1": 4.1, "+0.1": 3.48, "+0.2": 3.74}, "conductivity_over_the_bulk's_if_all_states_had_one_lifetime": 0.806}, "[001]": {"in_quanta_of_2e2_over_h_per_nm_of_width": 3.12, "per_area_of_the_cross_section_per_fOhm_m2": 0.441, "the_bulk's_per_fOhm_m2": 0.384, "over_the_bulk's": 1.15, "quanta_with_the_chemical_potential_shifted_by_eV": {"-0.2": 3.5, "-0.1": 3.47, "+0.1": 2.88, "+0.2": 3.04}, "conductivity_over_the_bulk's_if_all_states_had_one_lifetime": 0.738}}, "density_of_states_at_the_chemical_potential_per_eV_and_atom_of_the_conductor": 0.35, "the_bulk's_density_of_states": 0.243, "work_function_eV": 4.73, "excess_energy_eV_per_atom": 0.435, "excess_energy_per_nominal_surface_J_m2": 1.22}, "PBEsol+SOC": {"lengths_scaled_by": 0.9954, "ballistic_conductance_along": {"[100]": {"in_quanta_of_2e2_over_h_per_nm_of_width": 3.78, "per_area_of_the_cross_section_per_fOhm_m2": 0.542, "the_bulk's_per_fOhm_m2": 0.451, "over_the_bulk's": 1.2, "quanta_with_the_chemical_potential_shifted_by_eV": {"-0.2": 4.26, "-0.1": 4.43, "+0.1": 3.46, "+0.2": 3.59}, "conductivity_over_the_bulk's_if_all_states_had_one_lifetime": 0.749}, "[001]": {"in_quanta_of_2e2_over_h_per_nm_of_width": 2.98, "per_area_of_the_cross_section_per_fOhm_m2": 0.428, "the_bulk's_per_fOhm_m2": 0.39, "over_the_bulk's": 1.1, "quanta_with_the_chemical_potential_shifted_by_eV": {"-0.2": 2.74, "-0.1": 3.1, "+0.1": 2.75, "+0.2": 3.01}, "conductivity_over_the_bulk's_if_all_states_had_one_lifetime": 0.642}}, "density_of_states_at_the_chemical_potential_per_eV_and_atom_of_the_conductor": 0.393, "the_bulk's_density_of_states": 0.242}}, "agreement_on_the_conductance_per_area": {"[100]": {"range_across_methods_as_percent_of_their_mean": 5, "it_is": "above the bulk's in every method"}, "[001]": {"range_across_methods_as_percent_of_their_mean": 5, "it_is": "above the bulk's in every method"}}, "inside_the_film": {"about": "In r²SCAN. The shares of the conductance along [100] weigh each state by its projections on the atoms' spheres, which favour d orbitals.", "layers": 3, "spacings_of_the_top_layers_in_the_bulk_and_here_A": [[1.807, 1.679], [1.807, 1.679]], "percent_of_the_conductance_by_layer_from_the_top": [["Pt2Si2", 37.2], ["Pt2Si2", 25.6], ["Pt2Si2", 37.2]]}, "structure_in_r²SCAN": {"repeat_A": [[5.6158, 0.0, 0.0], [0.0, 5.953, 0.0]], "currents'_directions": {"[100]": [1.0, 0.0, 0.0], "[001]": [0.0, -1.0, 0.0]}, "atoms_A": [["Pt", 2.832, -1.8, 7.686], ["Pt", 5.639, -1.177, 7.686], ["Si", 3.806, 0.368, 7.556], ["Si", 0.998, -3.345, 7.556], ["Pt", 2.81, 1.747, 9.3], ["Pt", 5.618, 1.229, 9.3], ["Si", 1.723, -0.477, 9.3], ["Si", 4.531, -2.499, 9.3], ["Pt", 2.832, -1.8, 10.914], ["Pt", 5.639, -1.177, 10.914], ["Si", 3.806, 0.368, 11.044], ["Si", 0.998, -3.345, 11.044]]}, "run_times": ["r²SCAN relaxation of a bulk crystal, in VASP, 2 runs (8 atoms): 146 to 396 s each on 16 vCPUs (AMD EPYC).", "r²SCAN bands of a bulk crystal, in VASP (8 atoms): 696 s on 32 vCPUs (AMD EPYC).", "PBEsol relaxation of a bulk crystal, in VASP, 2 runs (8 atoms): 35 to 185 s each on 16 vCPUs (Intel Xeon).", "PBEsol bands of a bulk crystal, in VASP (8 atoms): 383 s on 32 vCPUs (Intel Xeon).", "RPBE relaxation of a bulk crystal, in VASP, 2 runs (8 atoms): 37 to 181 s each on 16 vCPUs (AMD EPYC, Intel Xeon).", "RPBE bands of a bulk crystal, in VASP (8 atoms): 431 s on 32 vCPUs (AMD EPYC).", "PBEsol bands with spin–orbit coupling of a bulk crystal, in VASP (8 atoms): 1,578 s on 32 vCPUs (AMD EPYC).", "PBEsol relaxation of a film, in VASP, 2 runs (12 atoms): 233 to 434 s each on 16 vCPUs (AMD EPYC).", "r²SCAN relaxation of a film, in VASP (12 atoms): 385 s on 16 vCPUs (AMD EPYC).", "r²SCAN single point of a film, in VASP, 2 runs (12 atoms): 524 to 1,103 s each on 16 vCPUs (AMD EPYC).", "r²SCAN bands of a film, in VASP (12 atoms): 7,055 s on 16 vCPUs (Intel Xeon).", "r²SCAN single point of a bulk crystal, in VASP (8 atoms): 255 s on 16 vCPUs (Intel Xeon).", "PBEsol bands of a film, in VASP (12 atoms): 3,496 s on 16 vCPUs (AMD EPYC).", "PBEsol single point of a bulk crystal, in VASP (8 atoms): 108 s on 16 vCPUs (Intel Xeon).", "RPBE bands of a film, in VASP (12 atoms): 2,430 s on 16 vCPUs (AMD EPYC).", "RPBE single point of a bulk crystal, in VASP (8 atoms): 213 s on 16 vCPUs (AMD EPYC).", "PBEsol bands with spin–orbit coupling of a film, in VASP (12 atoms): 12,763 s on 16 vCPUs (Intel Xeon)."]}